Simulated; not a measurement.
{"formula": "CaIn2Se4", "space_group": "Cccm", "property": "effective masses", "method": {"name": "r²SCAN+rVV10 without spin–orbit coupling or phonons, as the bare bands' conductivity masses, averaged over each edge's carriers at 300 K", "program": "The DFT code and BoltzTraP2 26.3.1", "known_error": "In our tests against HSE06 with spin–orbit coupling, r²SCAN's mean masses were 8% off for the electrons of 12 semiconductors and 13% off for the holes of nine, which were mostly too light."}, "notes": ["A carrier's mass is the harmonic mean over directions.", "The distance to the next band is the least at one k-point, among the states within 0.1 eV of the edge.", "Spin–orbit coupling on its heavy atoms can change the masses markedly.", "Coordinates of k are in the reciprocal axes of the conventional cell.", "The remaining notes are on the crystal's structure and ground state.", "The gap in r²SCAN+rVV10 is typically 20 to 30% too narrow, by our tests."], "caution": "Some of these results are doubtful; see the notes after them.", "structure": {"cell": {"a": 6.756, "b": 10.603, "c": 10.683}, "sites": [["Ca", "4a", 0, 0, 0.25], ["In", "8l", 0.0039, 0.2774, 0], ["Se", "8k", 0.25, 0.25, 0.1859], ["Se", "8l", 0.2147, 0.9333, 0]], "relaxed_in": "r²SCAN+rVV10", "starting_structure": "a calculated one, made by putting other elements into a structure from the Materials Project or the Crystallography Open Database and relaxing it with the learned potential PET-OMat"}, "values": {"electron_mass_mₑ": 0.5, "electron_masses_by_direction_mₑ": {"along a": 0.22, "along c": 0.85, "along b": 5.7}, "electron_density_of_states_mass_mₑ": 1.3, "effective_density_of_conduction_states_at_300_K_per_cm3": 3.7e+19, "conduction_bottom_at": "near k = (0.5, 0, 0)", "distance_to_the_next_conduction_band_eV": 0.66, "hole_mass_mₑ": 0.68, "hole_masses_by_direction_mₑ": {"along b": 0.42, "along c": 0.8, "along a": 1.3}, "hole_density_of_states_mass_mₑ": 1.2, "effective_density_of_valence_states_at_300_K_per_cm3": 3.3e+19, "valence_top_at": "near k = (0, 0, 0.37)", "distance_to_the_next_valence_band_eV": 0.0}, "ground_state": {"method": "r²SCAN+rVV10", "program": "dft", "energy_above_hull_meV_per_atom": 24, "magnetic_order": "none"}, "notes_on_the_results": {"notes": ["HSE06 puts the conduction bottom at Γ, so the electrons' masses may differ from these."]}, "run_times": {"this_property": ["r²SCAN+rVV10 single point with band energies, 6 runs (14 atoms, 32 k-points): from 13 s (bands at 32 k-points) to 40 s (bands at 320 k-points) on 16 vCPUs (AMD EPYC), summing to 2.7 min.", "r²SCAN+rVV10 single point with band energies (14 atoms, 32 k-points, bands at 2 k-points): 15 s on 4 vCPUs (AMD EPYC).", "BoltzTraP2, band interpolation and Boltzmann transport (14 atoms, 7 bands, 704 irreducible k-points): 13 s on 4 vCPUs (Intel Xeon).", "Together these used 45 vCPU-minutes."]}}